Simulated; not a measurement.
{"material": "amorphous Zr₇₂Si₁₃Ti₁₀Al₅ oxide", "family": "amorphous high-κ oxides", "design": {"base": "Zr", "second": "Si", "second_percent": 13, "third": "Ti", "third_percent": 10, "fourth": "Al", "fourth_percent": 5, "nitrogen": 0}, "nominal_atomic_percent": {"Al": 1.68, "O": 66.39, "Si": 4.37, "Ti": 3.36, "Zr": 24.2}, "method": "One cell of this glass, which learned potentials quenched from the melt and DFT then relaxed. One cell's values scatter about the glass's. Springs kept the hot anions from pairing. So fast a quench leaves more disorder than a real glass has, and the composition may really crystallise or unmix. VASP then calculated the cells in r²SCAN+rVV10 at one k-point, without spin. A cell counts as relaxed if no force is over 0.15 eV/Å. A learned potential proposes how the ions follow a strain or a field, and directions in which it slides are pinned. That can leave one cell's modulus a fifth too high. The moduli are Voigt's averages, an upper bound. Neighbours are counted within 1.32 times the cation's usual distance to its three nearest anions, and their means are over the cations. The mean bond length averages each kind of bond's median. The formation energy is from the elements' crystals and molecules, whose runs had their own cutoff and k-meshes, with no correction. The electrons' responses are plain r²SCAN's. The spectrum is of independent electrons on a finer mesh, with the empty bands raised by HSE06's shift. Tauc's line is fitted where α is 30,000 to 200,000 per cm, and no gap is given where it ends well below the cells' lowest transitions. The index is at 633 nm, from ε∞ in a finite field, with that spectrum's dispersion.", "check_against_measurements": {"summary": "Against measurements on dense films and bulk glasses of oxides and oxynitrides, this method's mean error, and its root-mean-square error in a change, were: density 1% low and 5% (45 cases); Young's modulus 18% low and 21% (29 cases); index 1% high and 3% (34 cases); dielectric constant κ 3% low and 37% (76 cases); Tauc gap 13% low and 23% (31 cases, and 1 with no value). Over amorphous materials of all sorts, they were 1% high and 2% for 50 bond lengths, and 1% high and 13% for 53 coordination numbers. No formation energy or thermal conductivity was compared.", "properties": {"density": {"bar": "met", "least_change_taken_as_resolved": "12%"}, "Young's modulus": {"bar": "missed, with an error in a change of 21% (23% among films), against a bar of 11% and 64% for predicting no change", "least_change_taken_as_resolved": "26%"}, "refractive index": {"bar": "missed, with an error in a change of 4.1% among films, against a bar of 3.5% and 19% for predicting no change", "least_change_taken_as_resolved": "7%"}, "dielectric constant κ": {"bar": "missed, with an error in a change of 37% (45% among films), against a bar of 15% and 90% for predicting no change", "least_change_taken_as_resolved": "57%"}, "Tauc gap": {"bar": "missed, with an error in a change of 23%, against a bar of 9% and 39% for predicting no change", "least_change_taken_as_resolved": "26%"}, "mean bond length": {"bar": "missed, with an error in a change of 2.7% among films, against a bar of 2% and 22% for predicting no change", "least_change_taken_as_resolved": "4%"}, "mean coordination number": {"bar": "missed, with an error in a change of 13% (15% among films), against a bar of 10% and 69% for predicting no change", "least_change_taken_as_resolved": "17%"}}}, "known_limit": "In the comparison with measurements, five of nine films with much La or Zr had a calculated κ of 1.6 to 1.8 times the measured one, though two of LaLuO₃ had a third too little. So a rise in κ that comes from adding either may not be real.", "atoms_in_the_cell": {"O": 66, "Si": 5, "Ti": 4, "Zr": 24}, "density_g_per_cm3": 4.934, "youngs_modulus_gpa": 148.787, "mean_coordination": 6.303, "mean_bond_length_angstrom": 2.081, "formation_energy_ev_per_atom": -3.518, "bulk_modulus_gpa": 128.87, "shear_modulus_gpa": 56.894, "failures": [], "structure_from_the_learned_potential": {"cubic_cell_side_angstrom": 10.645, "positions_angstrom": {"O": [[4.754, 0.611, 2.038], [7.81, 0.86, 8.309], [3.196, 4.004, 0.993], [9.823, 9.714, 0.035], [3.137, 2.091, 8.953], [5.693, 7.567, 4.085], [1.131, 10.155, 2.168], [4.237, 5.333, 3.134], [6.47, 4.955, 4.389], [8.155, 4.736, 1.323], [7.68, 0.941, 0.337], [7.307, 8.602, 2.515], [6.496, 1.966, 5.52], [8.182, 10.616, 5.689], [9.348, 9.342, 3.908], [9.234, 7.247, 1.19], [1.599, 5.306, 2.705], [8.595, 3.513, 5.079], [2.492, 4.625, 8.531], [10.423, 3.496, 1.973], [0.184, 2.124, 0.018], [5.172, 0.779, 10.427], [1.173, 5.299, 10.58], [6.843, 9.306, 7.596], [9.754, 9.185, 7.656], [2.861, 10.087, 7.643], [4.287, 7.762, 6.54], [7.581, 2.73, 2.74], [6.017, 5.995, 6.714], [0.641, 6.34, 8.094], [2.005, 2.654, 6.688], [2.395, 5.66, 5.65], [5.192, 0.915, 7.899], [8.187, 7.65, 5.782], [0.312, 7.945, 5.705], [4.559, 4.067, 5.911], [3.621, 10.048, 3.751], [2.847, 7.099, 9.314], [6.297, 6.313, 1.688], [7.178, 8.873, 10.622], [5.898, 3.348, 7.996], [0.788, 7.728, 2.512], [5.568, 10.031, 5.473], [9.841, 5.588, 3.574], [1.521, 10.388, 5.408], [4.856, 2.835, 2.945], [9.525, 1.022, 2.358], [2.067, 1.971, 3.469], [8.08, 7.431, 8.74], [10.216, 5.524, 5.949], [9.331, 5.456, 9.94], [5.803, 3.194, 0.506], [8.284, 3.143, 9.675], [3.65, 1.212, 5.579], [3.206, 6.805, 1.31], [2.948, 9.294, 0.28], [4.937, 8.583, 1.651], [4.739, 8.951, 9.182], [2.594, 1.576, 0.656], [10.293, 1.235, 5.051], [10.636, 3.658, 8.429], [2.848, 7.742, 4.227], [5.663, 6.671, 9.81], [0.571, 3.601, 4.935], [6.9, 0.245, 3.354], [8.355, 4.841, 7.587]], "Si": [[9.175, 4.244, 8.859], [9.854, 4.453, 4.737], [1.757, 5.961, 9.198], [3.058, 5.32, 2.004], [5.965, 7.646, 2.498]], "Ti": [[4.359, 2.264, 1.22], [6.651, 0.335, 6.877], [1.522, 1.672, 5.133], [4.091, 7.755, 10.447]], "Zr": [[1.186, 4.488, 6.831], [4.99, 1.016, 4.026], [1.791, 3.159, 10.041], [1.108, 6.677, 4.368], [6.432, 10.32, 1.293], [8.465, 9.694, 9.249], [7.318, 8.981, 4.604], [9.978, 9.092, 1.94], [6.78, 4.133, 6.259], [4.469, 6.047, 5.192], [3.431, 9.478, 5.783], [9.47, 7.122, 7.209], [10.352, 5.495, 1.537], [10.241, 9.845, 5.724], [8.407, 1.522, 4.191], [5.86, 7.591, 7.968], [8.78, 2.652, 1.049], [4.056, 2.527, 7.112], [6.463, 2.045, 9.432], [3.508, 10.625, 9.398], [0.887, 1.503, 1.918], [7.695, 6.588, 0.02], [2.724, 8.844, 2.366], [6.298, 4.347, 2.534]]}}, "structure_relaxed_by_dft": {"cubic_cell_side_angstrom": 10.638, "positions_angstrom": {"O": [[4.711, 0.589, 2.03], [7.811, 0.891, 8.285], [3.183, 4.007, 0.985], [9.842, 9.689, 0.011], [3.147, 2.102, 8.958], [5.693, 7.55, 4.085], [1.127, 10.19, 2.167], [4.228, 5.317, 3.124], [6.468, 4.931, 4.372], [8.171, 4.713, 1.317], [7.667, 0.911, 0.302], [7.307, 8.592, 2.512], [6.479, 1.961, 5.52], [8.18, 10.623, 5.688], [9.324, 9.345, 3.919], [9.253, 7.233, 1.213], [1.581, 5.317, 2.69], [8.609, 3.487, 5.048], [2.495, 4.635, 8.529], [10.358, 3.447, 2.121], [0.139, 2.209, 0.08], [5.152, 0.794, 10.424], [1.169, 5.3, 10.578], [6.845, 9.325, 7.623], [9.735, 9.195, 7.655], [2.854, 10.059, 7.641], [4.305, 7.748, 6.545], [7.569, 2.702, 2.719], [6.03, 5.978, 6.697], [0.638, 6.339, 8.089], [2.002, 2.649, 6.701], [2.397, 5.67, 5.649], [5.199, 0.926, 7.902], [8.14, 7.65, 5.815], [0.277, 7.94, 5.703], [4.547, 4.065, 5.902], [3.614, 10.048, 3.767], [2.854, 7.108, 9.31], [6.304, 6.295, 1.684], [7.187, 8.861, 10.625], [5.907, 3.359, 7.983], [0.807, 7.784, 2.548], [5.572, 10.023, 5.483], [9.828, 5.616, 3.571], [1.522, 10.393, 5.433], [4.855, 2.817, 2.93], [9.491, 0.946, 2.315], [2.135, 1.964, 3.474], [8.077, 7.418, 8.735], [10.216, 5.51, 5.931], [9.328, 5.443, 9.935], [5.794, 3.188, 0.509], [8.282, 3.126, 9.657], [3.641, 1.207, 5.593], [3.206, 6.807, 1.302], [2.951, 9.3, 0.288], [4.941, 8.57, 1.651], [4.757, 8.953, 9.186], [2.556, 1.59, 0.666], [10.312, 1.232, 4.964], [0.014, 3.648, 8.436], [2.855, 7.746, 4.237], [5.668, 6.675, 9.803], [0.597, 3.602, 4.925], [6.867, 0.236, 3.338], [8.374, 4.821, 7.567]], "Si": [[9.181, 4.23, 8.852], [9.861, 4.441, 4.702], [1.758, 5.972, 9.2], [3.047, 5.324, 1.995], [5.97, 7.625, 2.498]], "Ti": [[4.339, 2.238, 1.207], [6.653, 0.35, 6.864], [1.55, 1.676, 5.135], [4.109, 7.749, 10.447]], "Zr": [[1.196, 4.496, 6.812], [4.96, 1.017, 4.02], [1.788, 3.172, 10.023], [1.109, 6.689, 4.355], [6.409, 10.306, 1.292], [8.454, 9.723, 9.241], [7.309, 8.968, 4.604], [9.965, 9.123, 1.934], [6.795, 4.123, 6.241], [4.473, 6.037, 5.191], [3.429, 9.453, 5.785], [9.471, 7.11, 7.197], [10.311, 5.456, 1.536], [10.232, 9.853, 5.733], [8.41, 1.5, 4.154], [5.883, 7.581, 7.948], [8.773, 2.61, 1.029], [4.06, 2.532, 7.11], [6.448, 2.056, 9.416], [3.496, 10.601, 9.387], [0.876, 1.55, 1.969], [7.71, 6.607, 0.019], [2.714, 8.87, 2.366], [6.297, 4.325, 2.515]]}}, "run_times": ["melt and quench on the learned potential PET-MAD-S 1.6 (with VASP's single points, to correct its pressure), 6 runs (98 to 101 atoms): 7,183 to 7,820 s each on 4 vCPUs (AMD EPYC).", "r²SCAN+rVV10 relaxation in VASP, 6 runs (98 to 101 atoms): 350 to 802 s each on 16 vCPUs (AMD EPYC, Intel Xeon).", "r²SCAN response to a field in VASP, 4 runs (98 to 101 atoms): 1,787 to 2,252 s each on 16 vCPUs (AMD EPYC).", "r²SCAN+rVV10 force constants in VASP, 4 runs (98 to 101 atoms): 555 to 876 s each on 16 vCPUs (AMD EPYC, Intel Xeon).", "r²SCAN+rVV10 elastic constants in VASP, 6 runs (98 to 101 atoms): 783 to 1,191 s each on 16 vCPUs (AMD EPYC, Intel Xeon).", "HSE06 levels in VASP, 4 runs (98 to 101 atoms): 148 to 414 s each on 16 vCPUs (AMD EPYC, Intel Xeon).", "r²SCAN optical spectrum in VASP, 4 runs (98 to 101 atoms): 878 to 1,172 s each on 16 vCPUs (AMD EPYC)."]}